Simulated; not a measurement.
{"formula": "Sr2PtRhO6", "space_group": "C2/m", "property": "refractive index and optical absorption", "method": {"name": "r²SCAN by independent particles, moved to HSE06's gap, without excitons, local fields, phonons or spin–orbit coupling", "program": "dft", "known_error": "We have no test on magnets, and in our tests on 54 other crystals with direct gaps over 1.2 eV, it missed the refractive index measured below the gap by 3% on average."}, "notes": ["Spin–orbit coupling, which is left out, may change the gap and this spectrum.", "The onsets share the error of HSE06's gap. In our one test on a magnet of a 4d or 5d metal HSE06's gap was about 2 eV wider than the measured one, and in 44 magnetic insulators of 3d metals it missed by 0.7 eV on average.", "The remaining notes are on the crystal's structure and ground state.", "The magnetic orders were compared without spin–orbit coupling, which is strong on Rh, and can change which is lowest.", "r²SCAN can choose the wrong magnetic order, or give one to a crystal that really has none."], "caution": "Some of these results are doubtful; see the notes after them.", "values": {"refractive_index_at_long_wavelengths": 3.37, "electronic_permittivity": 11.4, "refractive_index_at_589_nm": 4.22, "refractive_index_at_589_nm_by_polarisation": {"along c": 4.24, "along b": 4.71, "perpendicular to the bc plane": 3.99}, "birefringence_at_long_wavelengths": 0.486, "birefringence_at_589_nm": 0.714, "abbe_number": null, "onset_of_direct_absorption_at_1_per_μm_eV": 1.48, "onset_above_band_gap_eV": 0.11, "onset_of_direct_absorption_at_10_per_μm_eV": 1.87, "direct_absorption_at_589_nm_per_μm": 40, "efficiency_of_an_ideal_solar_cell_0.5_μm_thick_by_direct_absorption_percent": 30.3}, "structure": {"cell": {"a": 9.729, "b": 5.459, "c": 5.666, "beta": 124.87}, "sites": [["Sr", "4i", 0.2501, 0, 0.745], ["Pt", "2a", 0, 0, 0], ["Rh", "2d", 0, 0.5, 0.5], ["O", "4i", 0.2494, 0, 0.1657], ["O", "8j", 0.0504, 0.2482, 0.3058]], "relaxed_in": "r²SCAN", "starting_structure": "a calculated one from the Alexandria database"}, "ground_state": {"method": "r²SCAN", "program": "dft", "energy_above_hull_meV_per_atom": 51, "magnetic_order": "antiferromagnetic"}, "notes_on_the_results": {"notes": ["Every transition is moved up by 1.13 eV, which makes the least direct gap 1.37 eV, as in HSE06. That is also its band gap.", "The transition across r²SCAN's least direct gap is forbidden or nearly so: its Kane energy 2|p|²/m is under 0.01 eV. The first transition at that point whose mean Kane energy is 1 eV or more lies 1.57 eV higher.", "Some polarisation reaches 1 per μm at 1.44 eV, and at 1.53 eV all of them do, a spread of 0.09 eV. The first polarisation lies along b and the last at 12° from a, 90° apart.", "Up to 8 eV, the mean ε₂, smoothed by 0.1 eV, has peaks of 18 at 2.8 eV and 5.6 at 6.2 eV.", "Light of 589 nm lies above the direct gap, so the index there is the real part of a complex one, which we haven't tested and which can change fast with the wavelength. The mean index doesn't rise from 656 nm to 486, where it is 5.18 and 3.91, so it has no Abbe number.", "Sunlight (AM1.5G) offers 34.0 mA/cm² above the band gap of 1.37 eV, of which a film 500 nm thick on a mirror, with no reflection at its front, absorbs 30.7. With only the radiative loss of a perfect absorber with that gap, a film's efficiency would be 30.3%. That is as uncertain as the absorption near the edge.", "The shift exceeds the gap that it corrects, so the strength of the absorption near the edge is uncertain. Where that absorption is strong, the index is uncertain too, even at long wavelengths. In a magnet one shift for all transitions is crude, and those within an ion's own shell, which colour many such crystals, are missing. If p, d or f levels of Pt form a band edge, spin–orbit coupling mixes them, which can brighten a weak or forbidden transition, though not one that parity forbids, and can shrink the spread between polarisations.", "HSE06 can hold up moments and open a false gap in a compound of a 4d or 5d metal that is really a metal, as many ruthenates and molybdates are.", "The remaining notes are on the crystal's structure and ground state.", "Without a U, the gap in r²SCAN of a compound with moments on an open d shell can be several times too narrow."]}, "run_times": {"this_property": ["HSE06 single point with band energies (20 atoms, 30 k-points, bands at 11 k-points, spin-polarised): 59 s on 16 vCPUs (AMD EPYC).", "r²SCAN single point with independent-particle optics (20 atoms, 405 k-points, 187 bands, k·p interpolation between the k-points, spin-polarised): 2.3 min on 16 vCPUs (AMD EPYC).", "r²SCAN single point with independent-particle optics (20 atoms, 405 k-points, 1 k-point for the optics, 64 empty bands, spin-polarised): 90 s on 16 vCPUs (AMD EPYC).", "Together these used 76 vCPU-minutes."]}}